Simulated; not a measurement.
{"formula": "Zr4CuAs", "space_group": "P4/mcc", "property": "orbital make-up of the electronic states", "method": {"name": "r²SCAN, with Löwdin's projections of the states", "program": "our DFT code", "known_error": "In our tests on 61 crystals, our DFT code and VASP agreed within 0.05 eV on a centre and 1 point on a share nine times in ten, but another choice of orbitals often changes a share by 10 to 60% of itself, and typically moves a centre by 0.1 eV, or by 0.3 for an early metal's d and 0.7 for a metal's p."}, "notes": ["Our DFT code projects the states on free atoms' orbitals, made orthogonal by Löwdin's method, and our own script averages over energy, so counts and shares are approximate.", "A shell's centre is the mean energy of the middle 80% of its filled states, over all its element's atoms, and its marks are the means around their 10% and 90% points. Its count includes its share of the bonds, so a formally empty shell has one too.", "Energies are from the Fermi level, and states are counted down to −12 eV, or −17 for Zr 4d, As 4s and As 4p. A shell may have gaps between its marks, so its centre is a mean and needn't be a level. Weight in a distant band can pull a mark far out, and the centre too.", "Densities of states are of both spins, and are converged to about 5%, except beside narrow peaks and in dips. Those at the Fermi level are averaged over about 0.1 eV, so beside a steep edge they take in its tail.", "The rest of the states lies in shells that aren't named, such as most elements' outer s, or in no orbital, as between the atoms. Most metals' empty p shells aren't projected on, so their neighbours' counts and shares take in part of that weight."], "values": {"filled_shells": {"Zr 4d": {"electrons_per_atom": 3.1, "centre_eV": -1.53, "lower_mark_eV": -4.2, "upper_mark_eV": -0.3}, "Cu 3d": {"electrons_per_atom": 9.6, "centre_eV": -3.48, "lower_mark_eV": -3.9, "upper_mark_eV": -2.7}, "As 4s": {"electrons_per_atom": 1.5, "centre_eV": -11.98, "lower_mark_eV": -13.5, "upper_mark_eV": -7.1}, "As 4p": {"electrons_per_atom": 3.6, "centre_eV": -4.19, "lower_mark_eV": -6.5, "upper_mark_eV": -1.8}}, "states_at_the_fermi_level_per_eV_per_atom": 0.74, "mean_states_per_eV_per_atom_in_ranges_from_the_fermi_level": {"−1.5 to 0 eV": 1.05, "−0.3 to 0 eV": 0.98, "0 to 0.3 eV": 0.73, "0 to 1.5 eV": 0.72}, "shares_at_the_fermi_level_percent": {"Zr 4d": 79, "Cu 3d": 3, "As 4p": 2, "the rest": 14}, "states_at_the_fermi_level_per_eV_per_atom_of_its_element": {"Zr 4d": 0.89, "Cu 3d": 0.15, "As 4s": 0.018, "As 4p": 0.1}}, "structure": {"cell": {"a": 6.556, "c": 5.452}, "sites": [["Zr", "8m", 0.153, 0.342, 0], ["Cu", "2a", 0, 0, 0.25], ["As", "2c", 0.5, 0.5, 0.25]], "relaxed_in": "r²SCAN", "starting_structure": "a calculated one from the Alexandria database"}, "ground_state": {"method": "r²SCAN", "program": "our DFT code", "energy_above_hull_meV_per_atom": 65, "magnetic_order": "none"}, "notes_on_the_results": {"notes": ["Within 1.5 eV of the Fermi level the density of states, per eV and atom and averaged over about 0.1 eV, is highest (1.38) at −0.80 eV. It stays above half of that from −1.73 to +0.97 eV, which reaches beyond those 1.5 eV. Within 1.5 eV of the Fermi level it is lowest (0.60) at +1.20 eV."]}, "run_times": {"this_property": ["Our DFT code, r²SCAN single point with density of states (12 atoms, 252 k-points, 1,200-point k-mesh for the density of states): 46 s on 16 vCPUs (Intel Xeon)."]}}